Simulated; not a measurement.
{"formula": "DyCrTeO6", "space_group": "P-31c", "property": "electronic permittivity and Born charges", "method": {"name": "HSE06 perturbation theory, with the ions held, on the structure from r²SCAN+U (U = 1 eV on Cr), in its magnetic order and averaged over that order's domains", "program": "our DFT code", "known_error": "In our tests of HSE06 on 15 magnetic insulators, beside four in which it gave no value or didn't finish, the electronic permittivity was typically 6% from the measured one, and no crystal's mean error was much over 10%, except in two compounds of Eu, whose values were 20 and 51% too high, but no tested crystal had 4f in the core."}, "notes": ["The indices and the reflectance, at normal incidence, hold well below the gap and above the vibrations, and the polarisability is by Clausius and Mossotti's relation. A single permittivity is a mean over directions, and the single index and the reflectance follow from the mean electronic permittivity. The principal indices are listed lowest first, and the birefringence is their spread.", "Tensors have x along a and y in the plane of a and b, and a Born tensor is that of the atom at its site's listed position, with a row for each direction of the field.", "The structure's stability wasn't tested in HSE06.", "The values leave out spin–orbit coupling.", "The remaining notes are on the crystal's structure and ground state.", "Dy is calculated as trivalent, with its 4f electrons held in the core, so their moment and levels are left out. Its PAW file is pslibrary's, regenerated with an added f projector that was set by agreement with VASP.", "In our tests on oxides, the gap in r²SCAN with a U missed measured ones by 0.5 eV on average, and was about as often too wide as too narrow.", "The ground state's values with spin–orbit coupling are our DFT code's without it, plus the changes that VASP finds in r²SCAN+U, since our DFT code can't add it with our PAW files that hold 4f electrons in the core.", "r²SCAN+U can choose the wrong magnetic order, or give one to a crystal that really has none."], "caution": "Some of these results are doubtful; see the notes after them.", "values": {"electronic_permittivity": 3.81, "refractive_index": 1.95, "principal_refractive_indices": [1.849, 2.001, 2.001], "birefringence": 0.152, "reflectance_below_the_gap": 0.104, "electronic_polarisability_Å3_per_formula_unit": 12.7, "electronic_permittivity_tensor": [[4.0, 0, 0], [0, 4.0, 0], [0, 0, 3.42]], "born_charges_e": [{"site": "Dy", "mean": 4.31, "tensor": [[4.03, -0.15, 0], [0.15, 4.03, 0], [0, 0, 4.88]]}, {"site": "Cr", "mean": 2.97, "tensor": [[3.45, 0, 0], [0, 3.45, 0], [0, 0, 2.01]]}, {"site": "Te", "mean": 5.08, "tensor": [[5.62, 0, 0], [0, 5.62, 0], [0, 0, 4.01]]}, {"site": "O", "mean": -2.06, "tensor": [[-2.31, -0.2, 0.39], [-0.13, -2.06, -0.61], [0.36, -0.71, -1.82]]}]}, "structure": {"cell": {"a": 5.119, "c": 9.716}, "sites": [["Dy", "2b", 0, 0, 0], ["Cr", "2c", "1/3", "2/3", 0.25], ["Te", "2d", "2/3", "1/3", 0.25], ["O", "12i", 0.009, 0.3653, 0.6401]], "relaxed_in": "r²SCAN+U (U = 1 eV on Cr)", "starting_structure": "a calculated one from the Materials Project"}, "ground_state": {"method": "r²SCAN+U", "program": "our DFT code", "energy_above_hull_meV_per_atom": 0, "magnetic_order_without_4f_moments": "antiferromagnetic"}, "notes_on_the_results": {"notes": ["The field's k-mesh was a little too coarse. So HSE06's response is corrected by half of the change that PBEsol+U shows from that mesh to a converged one, since HSE06's electronic permittivity changed by about that share in our tests. Uncorrected, the mean electronic permittivity is 3.76.", "The remaining notes are on the crystal's structure and ground state.", "Learned potentials relaxed some other structures of this formula and put them higher, and DFT didn't calculate them, so one may still be lower."]}, "run_times": {"this_property": ["Our DFT code, HSE06 single point (36 atoms, 6 k-points, spin-polarised): 4.2 min on 16 vCPUs (Intel Xeon).", "Our DFT code, HSE06 DFPT permittivity and Born charges with their ground state (36 atoms, 6 k-points, spin-polarised): 21 min on 32 vCPUs (Intel Xeon).", "Our DFT code, PBEsol+U single point (36 atoms, 24 k-points, spin-polarised): 56 s on 4 vCPUs (AMD EPYC).", "Our DFT code, PBEsol+U single point (36 atoms, 90 k-points, spin-polarised): 78 s on 16 vCPUs (Intel Xeon).", "Our DFT code, PBEsol+U single point with band energies, 2 runs (36 atoms, 90 k-points, spin-polarised): 67 s (bands at 10 k-points) and 97 s (bands at 47 k-points) on 16 vCPUs (Intel Xeon).", "Our DFT code, PBEsol+U DFPT permittivity and Born charges with their ground state, 2 runs (36 atoms, spin-polarised): 76 s (6 k-points) and 22 min (45 k-points, 96-point k-mesh for the field's response in a reduced basis) on 16 vCPUs.", "Together these used 19 vCPU-hours."]}}